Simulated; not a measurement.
{"formula": "La2CoGa", "space_group": "P2_1/m", "property": "plasma frequency and Fermi velocity", "method": {"name": "r²SCAN", "program": "The DFT code and BoltzTraP2 26.3.1", "known_error": "In our tests on 28 metals, its plasma frequencies missed the measured ones by 13% in the median and were mostly too high, most of all in the magnets Fe and FeSn, at 1.7 and 2.6 times the measured."}, "notes": ["BoltzTraP2 interpolated the bands from 7742 irreducible k-points. The sums over the Fermi surface are at 300 K, without spin–orbit coupling. The plasma frequency is Drude's, unscreened. All electrons are taken to have one mean free path λ, which isn't calculated. Correlations that make electrons heavier are left out.", "These are the figures of the magnetic order that is given, and can change much with that order.", "The remaining notes are on the crystal's structure and ground state.", "r²SCAN puts the magnetic metals Cr, Fe and Co too low in energy beside many of their compounds, so one that has been made can seem unstable, most of all where that element is among its competing phases.", "A non-collinear magnetic order, of which none was calculated, may be lower.", "r²SCAN can give a metal moments that are too large, or that the real one lacks, and can choose the wrong order."], "values": {"plasma_frequency_eV": 2.11, "rms_fermi_velocity_1e5_m_per_s": 2.24, "resistivity_times_mean_free_path_1e-16_ohm_m2": 26.9, "lowest_plasma_frequency_eV": 1.6, "highest_plasma_frequency_eV": 2.62, "resistivity_times_mean_free_path_along_best_axis_1e-16_ohm_m2": 18.9, "resistivity_times_mean_free_path_along_worst_axis_1e-16_ohm_m2": 41.9}, "structure": {"cell": {"a": 6.252, "b": 3.753, "c": 9.106, "beta": 107.93}, "sites": [["La", "2e", 0.2044, 0.25, 0.4113], ["La", "2e", 0.7281, 0.25, 0.9427], ["Co", "2e", 0.1167, 0.25, 0.7903], ["Ga", "2e", 0.6681, 0.25, 0.2828]], "relaxed_in": "r²SCAN", "starting_structure": "a guess, made by putting other elements into a known structure and scaling its cell"}, "ground_state": {"method": "r²SCAN", "program": "dft", "energy_above_hull_meV_per_atom": 138, "magnetic_order": "antiferromagnetic"}, "notes_on_the_results": {"notes": ["The plasma frequency is 2.62 eV along b, 1.99 at 25° from [101] and 1.60 at 3° from [10−1], with a root mean square of 2.11. On their own k-mesh, these sums have 0.86 states per eV and atom at the Fermi level.", "The resistivity times λ is 18.9 × 10⁻¹⁶ Ω m² along b, 28.8 at 24° from the normal to the bc plane and 41.9 at 4° from [10−1], with a harmonic mean of 26.9."]}, "run_times": {"this_property": ["r²SCAN single point with band energies, 33 runs (16 atoms, 216 k-points, spin-polarised): from 51 s (bands at 55 k-points) to 3.3 min (bands at 475 k-points) on 16 vCPUs, summing to 77 min.", "BoltzTraP2, band interpolation and Boltzmann transport, 5 runs (16 atoms, 24 bands): from 4 s (55 irreducible k-points) to 38 s (2,848 irreducible k-points) on 4 vCPUs (Intel Xeon), summing to 60 s.", "BoltzTraP2, band interpolation and Boltzmann transport (16 atoms, 24 bands, 7,742 irreducible k-points): 3.2 min on 32 vCPUs (AMD EPYC).", "Together these used 22 vCPU-hours."]}}